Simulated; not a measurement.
{"formula": "Cu2FeSiS4", "space_group": "Pmn2_1", "property": "magnetic ordering temperature, exchange couplings and magnons", "method": {"name": "r²SCAN fit to collinear orders' energies, with a classical Monte Carlo", "program": "The DFT code and UppASD 6.0.2", "known_error": "On insulators in our tests, it came within a quarter of the measured ordering temperature for 8 of 17, and was mostly too high."}, "notes": ["The couplings are from the energies of collinear orders, with the relaxed crystal held. 17 runs were made, in cells of up to 32 atoms. The k-meshes have 32 to 72 points.", "The magnons are from linear spin-wave theory without anisotropy.", "The Curie–Weiss temperature is much rougher than an ordering temperature, and can have the wrong sign where couplings compete.", "A coupling's neighbours are the number of such pairs that an atom of its first site has, on average.", "With the same couplings, quantum spins S would have mean-field and Curie–Weiss temperatures (S + 1)/S times as large as these classical ones.", "For Cr, Mn, Fe and Ni, r²SCAN's couplings are about 1.2 to 2.2 times too strong (judging by Alaei et al., arXiv:2504.15764). Classical spins order too low, which partly hides that in the temperature.", "The remaining notes are on the crystal's structure and ground state.", "r²SCAN can choose the wrong magnetic order, or give one to a crystal that really has none."], "caution": "Some of these results are doubtful; see the notes after them.", "structure": {"cell": {"a": 7.388, "b": 6.343, "c": 6.106}, "sites": [["Cu", "4b", 0.2483, 0.1737, 0], ["Fe", "2a", 0, 0.3442, 0.4879], ["Si", "2a", 0, 0.6707, 0.9896], ["S", "2a", 0, 0.3523, 0.8717], ["S", "2a", 0, 0.6789, 0.3422], ["S", "4b", 0.2372, 0.832, 0.8726]], "relaxed_in": "r²SCAN", "starting_structure": "a calculated one from the Materials Project"}, "values": {"neel_temperature_K": 19, "mean_field_temperature_K": 28, "curie_weiss_temperature_K": -32, "model_keeps_the_order": true, "magnon_bandwidth_meV": 4.0, "fastest_magnon_speed_km_per_s": 2.6, "slowest_magnon_speed_km_per_s": 1.6, "mean_spins_with_what_they_induce_μB": {"Fe": 4.0}, "chief_couplings": [{"pair": "Fe–Fe", "distance_Å": 5.18, "neighbours": 4, "spins": "half opposed", "J_meV": 0.26}, {"pair": "Fe–Fe", "distance_Å": 6.11, "neighbours": 2, "spins": "opposed", "J_meV": -1.2}, {"pair": "Fe–Fe", "distance_Å": 6.34, "neighbours": 2, "spins": "opposed", "J_meV": -0.88}, {"pair": "Fe–Fe", "distance_Å": 6.48, "neighbours": 4, "spins": "half opposed", "J_meV": -0.34}, {"pair": "Fe–Fe", "distance_Å": 7.39, "neighbours": 2, "spins": "opposed", "J_meV": -1.66}, {"pair": "Fe–Fe", "distance_Å": 8.8, "neighbours": 2, "spins": "parallel", "J_meV": -0.16}]}, "measured": ["The measured magnetic order of its Fe atoms is antiferromagnetic, doubling all three axes, at 2 K, by neutron diffraction, on a powder (Messegee et al., “Multifunctional Cu2TSiS4 (T = Mn and Fe): Polar Semiconducting Antiferromagnets with Nonlinear Optical Property”).", "The measured Néel temperature is 14 K, from the magnetic susceptibility, on a powder (Messegee et al., Inorganic Chemistry, 2023).", "The measured Weiss temperature is −19.5 K, from the magnetic susceptibility, on a polycrystal (Messegee et al., “Multifunctional Cu2TSiS4 (T = Mn and Fe): Polar Semiconducting Antiferromagnets with Nonlinear Optical Property”).", "A real order can be non-collinear, or repeat over a longer distance than any of the few arrangements that are calculated.", "A measured Weiss temperature is the intercept of a fit, and depends on the range that is fitted and on the crystal field as well as on the exchange.", "Measured: Curie-Weiss temperature -19.5 K (from the magnetic susceptibility, on a polycrystal)."], "ground_state": {"method": "r²SCAN", "program": "dft", "energy_above_hull_meV_per_atom": 0, "magnetic_order": "antiferromagnetic"}, "notes_on_the_results": {"notes": ["They are fitted to E = −Σ J e·e over pairs of unit vectors, so a positive J favours parallel spins. There are 6 couplings, out to 8.8 Å, which take in those of longer bonds. The fit misses the energies by 0.14 meV per spin, where those energies span 7.7 meV per spin. So large a misfit could hide weak couplings that matter, so the results are rough.", "All of one atom's couplings add up to: Fe +7.16 meV. In such a sum each counts as positive where it favours this order. In the model, parallel spins lie 7.7 meV per spin above this order, with the structure held.", "In the model this order is stable against every small turn, so no spiral, canting or other order lies lower.", "The remaining notes are on the crystal's structure and ground state.", "Without a U, the gap in r²SCAN of a compound with moments on an open d shell can be several times too narrow."]}, "run_times": {"this_property": ["r²SCAN single point, 16 runs (spin-polarised): from 24 s (16 atoms, 72 k-points) to 65 s (32 atoms, 32 k-points) on 16 vCPUs, summing to 12 min.", "r²SCAN single point (16 atoms, 72 k-points, spin-polarised): 52 s on 4 vCPUs (AMD EPYC).", "UppASD, classical Heisenberg Monte Carlo temperature scan with the model's ground state and spin waves (4 spins and 32 couplings per cell, supercells of some thousands of spins): 16 s on 16 vCPUs (Intel Xeon).", "Together these used 3.3 vCPU-hours."]}}